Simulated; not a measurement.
{"formula": "AgAu3In", "space_group": "P2_1/m", "property": "optical response and colour of a metal", "method": {"name": "r²SCAN", "program": "dft", "known_error": "In our tests on 21 metals, its reflectance near 633 nm missed the measured one by 4 percentage points in the median, but by 19 to 28 in copper, TiN and AuAl₂, and in an earlier test by 38 in VN."}, "notes": ["The spectrum is that of independent particles, without local fields or spin–orbit coupling. The free electrons' damping isn't calculated, but taken as 0.1 eV. The transitions between bands are smeared by 0.1 eV, and their lifetimes, which would smooth peaks and dips, are left out.", "A reflectance is a flat surface's at normal incidence, and the colour is that of its mirror reflection in daylight. They and ε are means over polarisations. The film is free-standing and has that mean ε, and the sunlight is AM1.5G. The sphere is far smaller than the wavelength, and a value for a range is a mean over photon energy.", "r²SCAN puts the filled d bands of Ag and Au too high, so any transitions from them begin too low, in a true metal by some tenths of an eV.", "The lowest plasmon is taken as the first energy at which ε₁ rises through zero with an ε₂ under 2, or under 5 if that zero is sharp."], "structure": {"cell": {"a": 5.138, "b": 4.882, "c": 7.725, "beta": 109.64}, "sites": [["Ag", "2e", 0.2415, 0.25, 0.1835], ["Au", "2e", 0.0554, 0.25, 0.7882], ["Au", "2e", 0.4516, 0.25, 0.5897], ["Au", "2e", 0.6563, 0.25, 0.9897], ["In", "2e", 0.8324, 0.25, 0.3816]], "relaxed_in": "r²SCAN", "starting_structure": "a calculated one from the Alexandria database"}, "values": {"unscreened_plasma_energy_of_free_electrons_eV": 7.13, "least_unscreened_plasma_energy_over_polarisations_eV": 6.14, "polarisation_of_plasmon_and_onset": "in the direction in which the crystal conducts best", "lowest_plasmon_eV": null, "interband_onset_eV": null, "reflectance_percent": {"450 nm": 63, "550 nm": 76, "633 nm": 82, "650 nm": 83}, "permittivity_at_633_nm": {"ε1": -18, "ε2": 9.3}, "interband_ε2": {"0.5 eV": 117, "0.75 eV": 71, "1 eV": 43, "1.25 eV": 23, "1.5 eV": 15, "2 eV": 8.3, "3 eV": 6.7, "5 eV": 4.1}, "plasmonic_quality_−ε1/ε2_at_633_nm": 2.0, "colour_CIELAB": {"L*": 90, "a*": 1, "b*": 10, "C*": 10}, "sunlight_absorbed_by_an_opaque_piece_percent": 20, "daylight_through_a_10_nm_film_percent": 36, "width_of_hyperbolic_range_eV": 0.0, "absorption_of_a_small_sphere_in_water_um2_per_um3": {"400 to 700 nm": 22, "700 to 1350 nm": 1.8}, "mean_interband_ε2_from_800_to_2500_nm": 48}, "ground_state": {"method": "r²SCAN", "program": "dft", "energy_above_hull_meV_per_atom": 40, "magnetic_order": "none"}, "notes_on_the_results": {"notes": ["The free electrons' plasma energy is 7.13 eV (8.2 along b, 6.9 along a and 6.1 perpendicular to the ab plane). The plasmon is given for light polarised in the direction in which the crystal conducts best. That polarisation's ε₁ first rises through zero at 5.75 eV, but with an ε₂ of 3.9 that is too damped to count as a plasmon. With such a loss a zero counts only if its width is under a fifth of its energy, and this one's width is more than that energy. That polarisation has no plasmon up to 22 eV.", "For light polarised in the direction in which the crystal conducts best, the ε₂ of the transitions between bands is already over 1 at 0.3 eV, the lowest energy that is looked at, so no onset is given.", "At 633 nm, depending on the polarisation, the reflectance runs from 79 to 84%, a contrast of 5 points.", "The absorption of a small sphere of it in water has no strong, clear peak between 0.5 and 5 eV, but rises to 92 μm² per μm³ by 5 eV. The sphere's plasmon needs ε₁ near −3.5 and a small ε₂.", "From 7.30 eV to 8 eV, the highest that is looked at, ε₁ is negative for one polarisation and positive for another, and that is the widest of several such stretches. But to count as hyperbolic it has to be larger in size than ε₂ in both, and no such range is 0.05 eV wide. Within that stretch it comes nearest at 7.60 eV, where ε is −0.26 + 3.5i at 26° from a and 0.05 + 3.5i at 46° from c."]}, "run_times": {"this_property": ["r²SCAN single point with independent-particle optics (10 atoms, 324 k-points, 146 bands, k·p interpolation between the k-points): 6.2 min on 4 vCPUs (Intel Xeon)."]}}